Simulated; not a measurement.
{"formula": "Ti2AlN", "space_group": "P6_3/mmc", "property": "sound speeds, the Debye temperature, and rough estimates of the thermal conductivity", "method": {"name": "Christoffel's equation for sound, starting from the crystal as relaxed in PBE+D3", "program": "dft", "run_in": "PBE+D3", "by_quantity": ["Debye temperature, longitudinal speed of sound, transverse speed of sound: PBE+D3, from the elastic constants"], "in_general": "The elastic constants, from strained cells in the ground state's own method, give the speeds and the Debye temperature. Cahill's model gives the conductivity of a glass, and Slack's formula a rough one for the crystal, with no scattering calculated and the anharmonicity guessed from Poisson's ratio. In our test on 51 measured crystals, with r²SCAN's elastic constants, Slack's was typically off by a factor of 2.6, either way. The ground state's own program gives the stresses. Our own scripts fit the elastic constants to them, and apply the published formulas."}, "values": {"longitudinal_sound_speed_of_a_polycrystal_in_km/s": 8.76, "shear_sound_speed_of_a_polycrystal_in_km/s": 5.39, "Debye_mean_of_the_sound_speeds_in_km/s": 5.94, "highest_sound_speed_in_any_direction_in_km/s": 8.9, "lowest_sound_speed_in_any_direction_in_km/s": 5.03, "acoustic_impedance_of_a_polycrystal_in_MRayl": 39.0, "Debye_temperature_from_the_elastic_constants_in_K": 757, "least_lattice_thermal_conductivity_at_300_K_by_Cahill's_model_in_W/(m_K)": 1.44, "lattice_thermal_conductivity_at_300_K_by_Slack's_formula_in_W/(m_K)": null}, "structure": {"cell": {"a": 2.957, "c": 13.474}, "sites": [["Ti", "4f", "1/3", "2/3", 0.5863], ["Al", "2c", "1/3", "2/3", 0.25], ["N", "2a", 0, 0, 0]], "relaxed_in": "PBE+D3", "starting_structure": "a calculated one from the Materials Project"}, "notes_on_the_results": {"notes": ["Sound, from the elastic constants by the DFT code's PBE+D3: in a polycrystal 8.76 km/s lengthwise and 5.39 in shear, from a bulk modulus of 169 GPa, a shear modulus of 129 GPa and a density of 4.45 g/cm³. Its acoustic impedance is 39.0 MRayl.", "The three waves' speeds in km/s are 8.67, 5.62 and 5.41 along a; 8.37, 5.62 and 5.62 along c. Over all directions they range from 5.03 to 8.90.", "Debye temperature: 757 K, from a mean speed of 5.94 km/s, which is over the single crystal's directions and weights the slowest waves most.", "Cahill's model gives 1.44 W/(m K) at 300 K for the conductivity that its lattice would have as a glass, which is roughly the least that it could have.", "In PBE+D3 it is a metal, whose electrons carry and scatter heat, so Slack's estimate is left out."]}, "run_times": {"this_calculation": ["PBE+D3 relaxation in a fixed cell for the elastic constants, 4 runs (8 atoms, 2,645 k-points): from 13 s (3 steps) to 62 s (5 steps) on 16 vCPUs, summing to 1.9 min."]}}